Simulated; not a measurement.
{"formula": "As2O5", "space_group": "P2_12_12_1", "property": "point defect", "of": {"defect": "Si on As's site", "site": ["As", "4a", 0.1156, 0.0326, 0.284]}, "method": {"name": "r²SCAN supercell at one k-point, searched from several starting structures in PBEsol, corrected for its size, and set against HSE06's band edges", "program": "VASP 6.6.1, with our DFT code for the band edges and the permittivity, and pydefect 0.10.1 for the correction", "known_error": "Twenty-four acceptors' levels were 0.26 eV from measured ones on average, and mostly too deep, and localised holes were up to 0.8 eV too deep; formation energies were 0.5 eV off for Schottky and Frenkel pairs, nearly all in halides, and a like calculation of neutral oxygen vacancies was 0.8 eV off."}, "notes": ["The remaining notes are on the crystal's structure and ground state.", "The gap in r²SCAN is typically 20 to 30% too narrow, by our tests."], "caution": "Some of these results are doubtful; see the notes after them.", "structure": {"cell": {"a": 4.643, "b": 8.49, "c": 8.692}, "sites": [["As", "4a", 0.1156, 0.0326, 0.284], ["As", "4a", 0.1221, 0.6528, 0.902], ["O", "4a", 0.0492, 0.0049, 0.4748], ["O", "4a", 0.0965, 0.3161, 0.5408], ["O", "4a", 0.1392, 0.1088, 0.7538], ["O", "4a", 0.1755, 0.52, 0.3306], ["O", "4a", 0.2109, 0.2233, 0.2525]], "relaxed_in": "r²SCAN", "starting_structure": "a measured one from the Crystallography Open Database"}, "values": {"host_band_gap_eV": 3.77, "stable_charges": [0, -1], "further_charges_may_be_stable": true, "transition_levels": [{"charges": "0/-1", "above_valence_band_eV": 1.28, "below_conduction_band_eV": 2.49, "kind": "hole localised at the defect"}], "formation_energy_with_fermi_level_at_valence_band_top_eV": {"+1": 2.94, "0": 2.15, "-1": 3.44}, "formation_energy_with_fermi_level_in_mid_gap_eV": 1.55, "growth_for_these_energies": {"chemical_potentials_from_elements_at_0_K_eV": {"Si": -7.0, "As": -1.65}, "in_equilibrium_with": ["solid AsO₂ from the Materials Project", "solid SiO₂ from the Materials Project"]}, "unpaired_electrons": {"0": 1, "-1": 0}, "capture_of_a_carrier": {"charge_before": 0, "captures": "electron", "zero_phonon_line_eV": 2.49, "relaxation_energy_eV": 1.23, "mean_phonon_energy_meV": 73, "huang_rhys_factor": 16.9, "classical_barrier_to_nonradiative_capture_eV": 0.32, "emission_peak_if_radiative_eV": 1.26, "emission_width_at_300_K_eV": 0.75}}, "ground_state": {"method": "r²SCAN", "program": "our DFT code", "energy_above_hull_meV_per_atom": 0, "magnetic_order": "none"}, "notes_on_the_results": {"notes": ["Charges from +1 to −1 were calculated, in a supercell of 84 atoms whose images lie 9.7 Å apart. There, at one mean-value k-point, away from Γ, VASP relaxed 13 defect structures with PBEsol, and then, with r²SCAN, the best at each charge that the defect held. A relaxation stops, often at its first step in the second functional, once it is predicted to gain under 4 meV more in the first or 8 meV in the second, and that gain is counted. One that runs out of steps may have up to 50 meV left. The size correction (after Kumagai and Oba) uses a static permittivity of 7.9 to 10.5 by axis. Of two sites it is on the one that is lowest at a charge of −1, by 0.12 eV in PBEsol. Its other charges were started only there, and on another site its levels may differ.", "Aligned by the mean electrostatic potential, HSE06's valence-band top lies 0.91 eV below r²SCAN's, and its conduction-band bottom 0.38 eV above r²SCAN's, whose gap is 2.48 eV with the supercell's settings. Unless it is said below, a deep level stays put while those edges move, so its depth changes by that edge's shift.", "At the level (0/−1) the hole is localised on a single O (one with 1 As and 1 Si neighbours). Its energy is taken from the orbital that it empties, in the distorted cell with that orbital filled, since r²SCAN would spread it out, and moves with the valence-band top from r²SCAN to HSE06. It isn't known whether the defect can turn positive, since no starting structure put a second hole into the first one's distortion.", "At a charge of −1, it has 4 O at 1.61 to 1.64 Å, where As had 4 O at 1.68 to 1.70 Å. At a charge of 0 the defect has the localised hole. 70% of its orbital is on one O, with 17% in all on two more O nearby. The first O's bond to Si, of 1.61 Å, lengthens by 0.08 Å, and its bond to As, of 1.77 Å, lengthens by 0.14 Å.", "At a charge of +1 it or the atoms near it can rearrange, but the best such structure that was found misses being stable by 0.79 eV where it comes nearest: it has 4 O at 1.56 to 1.69 Å, where As had 4 O at 1.68 to 1.70 Å, and lies 0.3 Å off the site, and one O atom has moved 1.2 Å off its site.", "By these energies the crystal can't form from O₂ at 1000 K and 1 bar (−1.10 eV for O), so the growth that needs the least of that gas is taken, whether or not it is the best.", "At a charge of 0 the defect can capture an electron from the conduction-band bottom, which frees 2.49 eV. The atoms then move, by 2.0 amu^½ Å in mass-weighted distance, and give 1.23 eV to phonons, so the emission peaks at 1.26 eV. Of that relaxation, 0.37 eV is the correction for the cell's size, mostly for the ions' polarisation beyond it. The motion and its forces are only those within the cell. By the forces that set off that motion, the phonons' mean energy is 73 meV, and so the Huang–Rhys factor is 17. That makes the band 0.70 eV wide at half its height in the cold, and 0.75 eV at 300 K. The two states' parabolas cross 0.32 eV up, which is the classical barrier to capture without light. Any error in HSE06's gap passes into these energies. Stiff modes rule the phonons' mean energy, so the Huang–Rhys factor is a lower bound. In our tests in GaN, this method's emission peaks were 0.15 to 0.9 eV too low.", "By this method a hole also traps itself in the perfect crystal, by 0.84 eV, so no more than the rest of its depth binds it to the defect.", "With the Fermi level less than 0.33 eV below the conduction-band bottom its energy is below zero, so it would form until it had pushed the Fermi level back.", "Only the nearest neighbours are listed, so longer bonds may be left out. HSE06 often makes so wide a gap too narrow, by a few tenths of an eV or, in the widest, by over 2 eV, so levels may lie further from one edge or both than is given, and one just inside the true gap may be missed. The edges' error also passes into the formation energies of charged states, and of those with a shallow or localised carrier."]}, "run_times": {"this_property": ["Our DFT code, r²SCAN single point (28 atoms, 45 k-points): 20 s on 4 vCPUs (Intel Xeon).", "Our DFT code, HSE06 single point (28 atoms, 45 k-points): 86 s on 16 vCPUs (AMD EPYC).", "Our DFT code, r²SCAN single point with band energies (28 atoms, 72 k-points, bands at 4 k-points): 37 s on 4 vCPUs (Intel Xeon).", "Our DFT code, r²SCAN DFPT Γ-point phonons, permittivity and Born charges with their ground state (28 atoms, 54 k-points, further k-points of its own for the field's response): 2.8 min on 16 vCPUs (AMD EPYC).", "pydefect, finite-size charge corrections, 20 runs: 2 to 4 s each on 4 vCPUs (AMD EPYC), summing to 55 s.", "Its runs, timed or not, include those on the perfect crystal, and any on an element, but not those behind its hull of competing phases."]}}